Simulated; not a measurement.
{"formula": "CaAgSbTe3", "space_group": "P2_1/m", "property": "point defect", "of": {"defect": "interstitial Te"}, "method": {"name": "HSE06 supercell at one k-point, with the atoms held where r²SCAN+rVV10 left them after a search in PBEsol, and corrected for its size", "program": "VASP 6.6.1, with our DFT code for the band gap and the permittivities, and pydefect 0.10.1 for the correction"}, "notes": ["Charges from +2 to −2 were calculated, in a supercell of 48 atoms whose images lie 11.6 Å apart. There, at one mean-value k-point, away from Γ, VASP relaxed 17 defect structures with PBEsol, and then, with r²SCAN+rVV10, the best at each charge that the defect held. A relaxation stops, often at its first step in the second functional, once it is predicted to gain under 4 meV more in the first or 8 meV in the second, and that gain is counted. One that runs out of steps may have up to 50 meV left. The size correction (after Kumagai and Oba) uses a static permittivity of 28 to 100 by axis.", "The remaining notes are on the crystal's structure and ground state.", "r²SCAN+rVV10 puts Cu's and Ag's filled d levels too high, so such a compound's gap is typically 0.6 to 1.1 eV too narrow, and can close.", "With spin–orbit coupling a gap in r²SCAN+rVV10 is usually too narrow, so it needn't be nearer the real one than the gap without."], "caution": "Some of these results are doubtful; see the notes after them.", "structure": {"cell": {"a": 8.771, "b": 4.334, "c": 9.632, "beta": 102}, "sites": [["Ag", "2e", 0.0758, 0.25, 0.0797], ["Ca", "2e", 0.1802, 0.25, 0.7575], ["Sb", "2e", 0.6698, 0.25, 0.6532], ["Te", "2e", 0.0972, 0.25, 0.3831], ["Te", "2e", 0.5792, 0.25, 0.3379], ["Te", "2e", 0.7372, 0.25, 0.9901]], "relaxed_in": "r²SCAN+rVV10", "starting_structure": "a calculated one from the Alexandria database"}, "values": {"host_band_gap_eV": 1.22, "stable_charges": null, "transition_levels": [{"charges": "+2/0", "above_valence_band_eV": 0.49, "below_conduction_band_eV": 0.73}, {"charges": "0/-2", "above_valence_band_eV": 0.93, "below_conduction_band_eV": 0.28}]}, "ground_state": {"method": "r²SCAN+rVV10", "program": "our DFT code", "energy_above_hull_meV_per_atom": 73, "magnetic_order": "none"}, "notes_on_the_results": {"notes": ["VASP then ran HSE06 on five of the defect's structures and on the perfect cell, with the atoms held. Those are the states that were stable in r²SCAN or might become so, and the hybrid hasn't tested any other charge. The valence-band top is the perfect cell's highest level, moved by r²SCAN's step from its k-point to the true top, and the gap of 1.2 eV is HSE06's by our DFT code. These values leave out spin–orbit coupling, which narrows the ground state's gap by 0.22 eV.", "The study in r²SCAN has these doubts. A separate search, for the crystal's doping limits, found this defect lower, with a formation energy at the valence-band top of 4.18 eV at a charge of −3. So which charges are stable isn't settled, nor is any level or energy that this undercuts. The hybrid ran only on its structures, so a level beside a charge of −3 isn't settled here either.", "As the Fermi level rises through the gap, the defect's charge seems to go from +2 to 0, then −2. (+2/0) lies 0.49 eV above the valence-band top and 0.73 eV below the conduction-band bottom. It takes more than one electron at once, but there the charge +1 lies 0.03 eV higher, so near that a negative U isn't shown. (0/−2) lies 0.93 eV above the valence-band top and 0.28 eV below the conduction-band bottom. It takes more than one electron at once (negative U), and there the charge −1 lies 0.25 eV higher.", "Counting from the valence-band top, the study from r²SCAN+rVV10's energies, in the same gap, has (+2/+1) at 0.52 eV; (+1/0) at 0.54 eV; (0/−2) at 0.88 eV.", "At a charge of −2, it has 2 Ag at 2.74 Å, 1 Sb at 3.06 Å and 3 Ca at 3.24 to 3.29 Å, and one Ag atom has moved 3.2 Å away from it. At a charge of 0, it has 4 Te at 2.91 to 3.51 Å and 2 Ca at 3.25 to 3.31 Å. At a charge of +2, it has 4 Te at 2.93 to 3.18 Å and 2 Ca at 3.46 to 3.50 Å.", "That near the conduction-band bottom, and at so high a charge, (0/−2) may not lie in the gap at all, given the error of the correction for the cell's size. Not every starting structure settled in the search for a distortion that traps a hole at a charge of −2, so a lower state at a charge of −1 may have been missed.", "Only its likeliest places were calculated, so a lower one may have been missed. At a charge of −2 it has pushed one Ag so far that it may have taken that atom's site, and left that atom as the interstitial. The two may then cost less apart. Only the nearest neighbours are listed, so longer bonds may be left out."], "on_the_method": {"known_error": "This sort of defect wasn't checked systematically, but donors' levels deeper than 0.1 eV were 0.3 eV from measured ones on average, and anion vacancies' 0.5 eV."}}, "run_times": {"this_property": ["Our DFT code, r²SCAN single point, 2 runs (12 atoms): 12 s (30 k-points) and 23 s (120 k-points) on 4 vCPUs (AMD EPYC).", "Our DFT code, r²SCAN single point with band energies (12 atoms, 72 k-points, bands at 92 k-points): 21 s on 16 vCPUs (AMD EPYC).", "Our DFT code, r²SCAN single point with band energies, 3 runs (12 atoms): from 26 s (72 k-points, bands at 21 k-points) to 33 s (70 k-points, bands at 4 k-points) on 4 vCPUs, summing to 88 s.", "Our DFT code, HSE06 single point with band energies (12 atoms, 48 k-points, bands at 4 k-points): 3.1 min on 16 vCPUs (AMD EPYC).", "Our DFT code, HSE06 single point (12 atoms, 48 k-points): 1.9 min on 16 vCPUs (AMD EPYC).", "Our DFT code, r²SCAN DFPT Γ-point phonons, permittivity and Born charges with their ground state (12 atoms, 72 k-points, 216-point k-mesh for the density and further k-points of its own for the field's response): 8.4 min on 16 vCPUs (Intel Xeon).", "pydefect, finite-size charge corrections, 26 runs: 2 to 4 s each on 4 vCPUs, summing to 65 s.", "Its runs, timed or not, include those on the perfect crystal, and the semilocal search for the defect's structures."]}}